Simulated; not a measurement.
{"formula": "Ti(IO3)2F2", "space_group": "P2_1", "property": "electric field gradients and quadrupole couplings", "method": {"name": "r²SCAN+rVV10", "program": "dft", "known_error": "In our tests on 74 crystals, 83 quadrupole couplings of various elements lay typically 10% from the measured ones, and within 25% four times in five, though small ones can be far off."}, "notes": ["The gradients are for atoms at rest. Vzz is the tensor's principal value of largest size. A coupling is the size of eQVzz/h, for the isotope's tabulated quadrupole moment Q (Stone, IAEA, INDC(NDS)-0833, 2021). A site's number counts its element's sites in the structure's order.", "Spin–orbit coupling is left out, which can move the gradients at and beside I. In our tests it moved some heavy elements' by next to nothing, and Bi's in Bi₂Se₃ by over half.", "The remaining notes are on the crystal's structure and ground state.", "In a wide-gap oxide of Ti, V, Nb, Ta, Mo or W, the gap in r²SCAN+rVV10 is typically 0 to 15% below the measured edge of absorption, by our tests."], "caution": "Some of these results are doubtful; see the notes after them.", "structure": {"cell": {"a": 5.356, "b": 9.464, "c": 6.253, "beta": 105.89}, "sites": [["Ti", "2a", 0.1827, 0, 0.2957], ["I", "2a", 0.2044, 0.3938, 0.3549], ["I", "2a", 0.429, 0.6238, 0.0498], ["O", "2a", 0.0305, 0.886, 0.4776], ["O", "2a", 0.1403, 0.6107, 0.8114], ["O", "2a", 0.1547, 0.5792, 0.2843], ["O", "2a", 0.3385, 0.1312, 0.1196], ["O", "2a", 0.4855, 0.4382, 0.1213], ["O", "2a", 0.4883, 0.405, 0.5998], ["F", "2a", 0.0893, 0.8728, 0.0631], ["F", "2a", 0.2804, 0.1352, 0.524]], "relaxed_in": "r²SCAN+rVV10", "starting_structure": "a guess, made by putting other elements into another crystal's structure, and relaxing or resizing it with learned potentials"}, "values": {"sites": {"Ti": {"Vzz_1e21_V_per_m2": -1.93, "asymmetry": 0.95, "isotope": "49Ti", "quadrupole_coupling_size_MHz": 11.6, "highest_NQR_line_MHz": 2.24}, "I1": {"Vzz_1e21_V_per_m2": -61.5, "asymmetry": 0.14, "Vzz_axis": "at 44° to its shortest bond (to O)", "isotope": "127I", "quadrupole_coupling_size_MHz": 1023, "highest_NQR_line_MHz": 306}, "I2": {"Vzz_1e21_V_per_m2": -60.2, "asymmetry": 0.1, "Vzz_axis": "at 45° to its shortest bond (to O)", "isotope": "127I", "quadrupole_coupling_size_MHz": 1001, "highest_NQR_line_MHz": 300}, "O1": {"Vzz_1e21_V_per_m2": 12.8, "asymmetry": 0.05, "isotope": "17O", "quadrupole_coupling_size_MHz": 7.95, "highest_NQR_line_MHz": 2.38}, "O2": {"Vzz_1e21_V_per_m2": 14.1, "asymmetry": 0.16, "isotope": "17O", "quadrupole_coupling_size_MHz": 8.75, "highest_NQR_line_MHz": 2.61}, "O3": {"Vzz_1e21_V_per_m2": 14.7, "asymmetry": 0.2, "isotope": "17O", "quadrupole_coupling_size_MHz": 9.11, "highest_NQR_line_MHz": 2.71}, "O4": {"Vzz_1e21_V_per_m2": 13.0, "asymmetry": 0.08, "isotope": "17O", "quadrupole_coupling_size_MHz": 8.05, "highest_NQR_line_MHz": 2.41}, "O5": {"Vzz_1e21_V_per_m2": 15.3, "asymmetry": 0.16, "isotope": "17O", "quadrupole_coupling_size_MHz": 9.49, "highest_NQR_line_MHz": 2.83}, "O6": {"Vzz_1e21_V_per_m2": 13.8, "asymmetry": 0.11, "isotope": "17O", "quadrupole_coupling_size_MHz": 8.57, "highest_NQR_line_MHz": 2.56}, "F1": {"Vzz_1e21_V_per_m2": 4.31, "asymmetry": 0.74}, "F2": {"Vzz_1e21_V_per_m2": -4.76, "asymmetry": 0.88}}}, "ground_state": {"method": "r²SCAN+rVV10", "program": "dft", "energy_above_hull_meV_per_atom": 0, "magnetic_order": "none"}, "notes_on_the_results": {"notes": ["By Löwdin's projections, I1's p orbital along the axis of Vzz holds 1.12 electrons, and the two across it 0.81 each on average; I2's p orbital along the axis of Vzz holds 1.14 electrons, and the two across it 0.81 each on average. These counts move charge from anions to cations, so they compare only between sites with like neighbours, and to about 0.03 electron. In our tests such counts followed large changes of a gradient, but not always those of about 10%.", "Where the asymmetry is near 1, Vzz's sign and axis say little."]}, "run_times": {"this_property": ["r²SCAN+rVV10 single point with electric field gradients (22 atoms, 126 k-points): 32 s on 16 vCPUs (Intel Xeon).", "r²SCAN+rVV10 single point (22 atoms, 126 k-points): 36 s on 16 vCPUs (Intel Xeon).", "Together these used 18 vCPU-minutes."]}}